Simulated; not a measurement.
{"formula": "NiUO4", "space_group": "Imma", "property": "effective masses", "method": {"name": "r²SCAN+U without spin–orbit coupling or phonons, as the bare bands' conductivity masses, averaged over each edge's carriers at 300 K", "program": "The DFT code and BoltzTraP2 26.3.1"}, "notes": ["A carrier's mass is the harmonic mean over directions.", "The distance to the next band is the least at one k-point, among the states within 0.1 eV of the edge.", "The moments are held in their order, which a real crystal may have lost at 300 K. Another order, even of nearly the same energy, can halve or double a heavy mass.", "These masses can depend strongly on the U, and with the same U two codes differed by a quarter in one of our tests. Real carriers in such a crystal may hop as small polarons, which are left out.", "In reality an actinide's 5f bands are much changed by spin–orbit coupling and by correlation, which are left out, so the figures for any edge that is made of them are only a rough guide.", "The remaining notes are on the crystal's structure and ground state.", "In our tests on oxides of divalent Mn or Ni, the gap in r²SCAN with a U was mostly too narrow, by up to 1.8 eV.", "With spin–orbit coupling a gap in r²SCAN+U is usually too narrow, so it needn't be nearer the real one than the gap without.", "r²SCAN+U can choose the wrong magnetic order, or give one to a crystal that really has none."], "caution": "Some of these results are doubtful; see the notes after them.", "structure": {"cell": {"a": 6.489, "b": 6.899, "c": 6.498}, "sites": [["Ni", "4a", 0, 0, 0], ["U", "4e", 0, 0.25, 0.4663], ["O", "8h", 0, 0.0245, 0.6951], ["O", "8i", 0.1975, 0.25, 0.0308]], "relaxed_in": "r²SCAN+U (U = 2.4 eV on Ni and 1 eV on uranium)", "starting_structure": "a calculated one from the Open Quantum Materials Database"}, "values": {"electron_mass_mₑ": 9.5, "electron_masses_by_direction_mₑ": {"along b": 6.0, "along c": 8.7, "along a": 31}, "electron_density_of_states_mass_mₑ": 10, "effective_density_of_conduction_states_at_300_K_per_cm3": 7.9e+20, "distance_to_the_next_conduction_band_of_its_spin_eV": 0.0, "hole_mass_mₑ": 3.3, "hole_masses_by_direction_mₑ": {"along b": 2.4, "along c": 2.6, "along a": 11}, "hole_density_of_states_mass_mₑ": 3.8, "effective_density_of_valence_states_at_300_K_per_cm3": 1.8e+20, "distance_to_the_next_valence_band_of_its_spin_eV": 0.04}, "ground_state": {"method": "r²SCAN+U", "program": "dft", "energy_above_hull_meV_per_atom": 10, "magnetic_order": "antiferromagnetic"}, "notes_on_the_results": {"notes": ["The magnetic cell is twice as large as the crystal's primitive cell. That folds the bands, so the next band can be the same one, brought from another wavevector."], "on_the_method": {"known_error": "We have no test on magnets or on bands as narrow as its electrons' and holes', whose masses depend strongly on the functional and the U, and whose real carriers often hop as small polarons."}}, "run_times": {"this_property": ["r²SCAN+U single point with band energies, 5 runs (24 atoms, 128 k-points, spin-polarised): from 1.9 min (bands at 60 k-points) to 7.6 min (bands at 320 k-points) on 16 vCPUs (AMD EPYC), summing to 21 min.", "BoltzTraP2, band interpolation and Boltzmann transport (24 atoms, 28 bands, 483 irreducible k-points): 12 s on 4 vCPUs (Intel Xeon).", "Together these used 5.7 vCPU-hours."]}}